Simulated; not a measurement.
{"formula": "BaZn(CO3)F2", "space_group": "P6_3/m", "property": "band gap", "method": {"name": "HSE06, without phonons or spin–orbit coupling, but for the values that name the coupling", "program": "dft"}, "structure": {"cell": {"a": 4.852, "c": 9.816}, "sites": [["Ba", "2b", 0, 0, 0], ["Zn", "2c", "1/3", "2/3", 0.25], ["C", "2d", "2/3", "1/3", 0.25], ["O", "6h", 0.3777, 0.1035, 0.25], ["F", "4f", "1/3", "2/3", 0.0457]], "relaxed_in": "r²SCAN", "starting_structure": "a measured one from the Crystallography Open Database"}, "values": {"band_gap_eV": 7.15, "gap_type": "indirect", "valence_top_at": "M", "conduction_bottom_at": "Γ", "least_direct_gap_eV": 7.2, "least_direct_gap_at": "Γ", "band_gap_with_spin_orbit_eV": 7.15}, "ground_state": {"method": "r²SCAN", "program": "dft", "energy_above_hull_meV_per_atom": 0, "band_gap_eV": 5.78, "magnetic_order": "none"}, "notes_on_the_results": {"notes": ["Spin–orbit coupling doesn't change the gap in r²SCAN on this structure, and so is taken not to change HSE06's."], "on_the_method": {"known_error": "In our tests on 19 crystals other than halides to which it gave over 6 eV, HSE06 missed the measured gap, mostly an edge of absorption, by 0.65 eV on average, and was usually too narrow."}}, "run_times": {"this_property": ["HSE06 single point with band energies (16 atoms, 32 k-points, bands at 1 k-point): 24 s on 16 vCPUs (Intel Xeon).", "r²SCAN+SOC single point with band energies (16 atoms, 75 k-points, with a search for the band edges): 2.7 min on 16 vCPUs (AMD EPYC).", "Together these used 50 vCPU-minutes.", "Of these, the runs added for a study of the band edges with spin–orbit coupling used 44 vCPU-minutes."]}}